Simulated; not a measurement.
{"formula": "Ca2Ag3Al2", "space_group": "C2/m", "property": "Bader charges", "method": {"name": "r²SCAN, with Bader's analysis of the density", "program": "our DFT code", "known_error": "In our tests on over 100 crystals, our DFT code's and VASP's mean charges of an element differed by 0.01 e in the median, and by about 0.3 e at most, in perchlorates, where our DFT code's match a calculation with all the electrons."}, "notes": ["Sites are numbered by element in the order of the structure's list, and are given only where an element's atoms differ by 0.05 e or more.", "A Bader charge is not an oxidation state: in a salt it's usually smaller, and in an alloy it also counts how the atoms share the space.", "Our own script averages the atoms' charges, and gives any maximum of the density on a bond between two like atoms of a non-metal or metalloid to those atoms.", "Electrons between the atoms, as in an electride, count as an atom's unless the density has a maximum there."], "structure": {"cell": {"a": 10.956, "b": 4.34, "c": 7.242, "beta": 116.44}, "sites": [["Ca", "4i", 0.3574, 0, 0.24], ["Ag", "2a", 0, 0, 0], ["Ag", "4i", 0.1367, 0, 0.4358], ["Al", "4i", 0.3673, 0, 0.7907]], "relaxed_in": "r²SCAN", "starting_structure": "a calculated one from the Alexandria database"}, "values": {"mean_charges_e": {"Ca": 1.37, "Ag": -1.15, "Al": 0.36}, "charges_of_unlike_sites_e": {"Ag1": -1.33, "Ag2": -1.06}, "mean_basin_volumes_Å3": {"Ca": 15.3, "Ag": 28.2, "Al": 19.5}}, "ground_state": {"method": "r²SCAN", "program": "our DFT code", "energy_above_hull_meV_per_atom": 64, "magnetic_order": "none"}, "run_times": {"this_property": ["Our DFT code, r²SCAN single point with Bader charges (7 atoms, 672 k-points): 11 s on 16 vCPUs (AMD EPYC)."]}}